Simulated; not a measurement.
{"formula": "Pb2ZnF6", "space_group": "P4_2/ncm", "property": "infrared spectrum", "method": {"name": "r²SCAN, from the harmonic vibrations at Γ and the Born charges", "program": "dft", "known_error": "In our tests of r²SCAN on 200 measured infrared and Raman lines of 41 crystals, half of the frequencies were within 1.6% and nine in ten within 7%, soft ones worst, but no intensity was compared with a measurement."}, "notes": ["By symmetry, the optical modes are 6A1g + 4B1g + 7B2g + 14Eg, seen in Raman spectra alone; 9A2u + 16Eu, seen in infrared spectra alone; and 4A1u + 3A2g + 9B1u + 3B2u, seen in neither.", "Only a few kinds of bond are examined in naming a mode's motion, so it may also stretch others.", "The lines are at their harmonic, transverse frequencies, and a negative one is imaginary. Stability away from Γ wasn't calculated. Intensities are areas, averaged over directions and for a mole of the formula as it's written. A relative one has the largest as 100, and is null where symmetry forbids the line. Brackets give the direction of the field that is absorbed. Only the main shares of the kinetic energy are given.", "The values leave out spin–orbit coupling.", "The remaining notes are on the crystal's structure and ground state.", "Without spin–orbit coupling, the gap in r²SCAN of a halide of Tl or Pb is typically about 10% too narrow.", "With spin–orbit coupling a gap in r²SCAN is usually too narrow, so it needn't be nearer the real one than the gap without."], "caution": "Some of these results are doubtful; see the notes after them.", "values": {"infrared_active_lines": 25, "strongest_line_cm-1": null, "as_calculated_for_the_unstable_structure": {"strongest_line_cm-1": 134, "its_intensity_km_per_mol": 801, "total_intensity_km_per_mol": 2625, "highest_polar_longitudinal_frequency_cm-1": 482, "lines": [{"frequency_cm-1": -62, "symmetry": "Eg", "relative_intensity": null, "raman_active": true, "kinetic_energy": "F 97%"}, {"frequency_cm-1": 17, "symmetry": "B1g", "relative_intensity": null, "raman_active": true, "kinetic_energy": "F 77%, Pb 23%"}, {"frequency_cm-1": 30, "symmetry": "Eg", "relative_intensity": null, "raman_active": true, "kinetic_energy": "Pb 95%"}, {"frequency_cm-1": 39, "symmetry": "A2u (∥ c)", "relative_intensity": 34, "raman_active": false, "kinetic_energy": "F 64%, Pb 24%"}, {"frequency_cm-1": 40, "symmetry": "A2g", "relative_intensity": null, "raman_active": false, "kinetic_energy": "F 97%"}, {"frequency_cm-1": 41, "symmetry": "Eu (⊥ c)", "relative_intensity": 10, "raman_active": false, "kinetic_energy": "Pb 89%"}, {"frequency_cm-1": 46, "symmetry": "Eg", "relative_intensity": null, "raman_active": true, "kinetic_energy": "Pb 96%"}, {"frequency_cm-1": 53, "symmetry": "Eu (⊥ c)", "relative_intensity": 3, "raman_active": false, "kinetic_energy": "Pb 85%"}, {"frequency_cm-1": 54, "symmetry": "B2g", "relative_intensity": null, "raman_active": true, "kinetic_energy": "Pb 88%"}, {"frequency_cm-1": 55, "symmetry": "Eg", "relative_intensity": null, "raman_active": true, "kinetic_energy": "Pb 96%"}, {"frequency_cm-1": 57, "symmetry": "Eu (⊥ c)", "relative_intensity": 28, "raman_active": false, "kinetic_energy": "F 42%, Pb 37%, Zn 21%"}, {"frequency_cm-1": 60, "symmetry": "Eu (⊥ c)", "relative_intensity": 16, "raman_active": false, "kinetic_energy": "F 50%, Zn 41%"}, {"frequency_cm-1": 67, "symmetry": "B1u", "relative_intensity": null, "raman_active": false, "kinetic_energy": "Pb 74%"}, {"frequency_cm-1": 68, "symmetry": "A1u", "relative_intensity": null, "raman_active": false, "kinetic_energy": "Pb 99%"}, {"frequency_cm-1": 72, "symmetry": "A1g", "relative_intensity": null, "raman_active": true, "kinetic_energy": "Pb 96%"}, {"frequency_cm-1": 76, "symmetry": "B1g", "relative_intensity": null, "raman_active": true, "kinetic_energy": "Pb 76%, F 24%"}, {"frequency_cm-1": 79, "symmetry": "B1u", "relative_intensity": null, "raman_active": false, "kinetic_energy": "Pb 56%, F 23%, Zn 21%"}, {"frequency_cm-1": 109, "symmetry": "B2u", "relative_intensity": null, "raman_active": false, "kinetic_energy": "Pb 99%"}, {"frequency_cm-1": 110, "symmetry": "A2g", "relative_intensity": null, "raman_active": false, "kinetic_energy": "Pb 97%"}, {"frequency_cm-1": 110, "symmetry": "B2g", "relative_intensity": null, "raman_active": true, "kinetic_energy": "Pb 73%, F 27%"}, {"frequency_cm-1": 113, "symmetry": "A2u (∥ c)", "relative_intensity": 0, "raman_active": false, "kinetic_energy": "Pb 94%"}, {"frequency_cm-1": 117, "symmetry": "A1g", "relative_intensity": null, "raman_active": true, "kinetic_energy": "Pb 96%"}, {"frequency_cm-1": 119, "symmetry": "Eu (⊥ c)", "relative_intensity": 0, "raman_active": false, "kinetic_energy": "F 66%, Zn 32%"}, {"frequency_cm-1": 127, "symmetry": "Eg", "relative_intensity": null, "raman_active": true, "kinetic_energy": "F 94%"}, {"frequency_cm-1": 130, "symmetry": "A2u (∥ c)", "relative_intensity": 0, "raman_active": false, "kinetic_energy": "F 87%"}, {"frequency_cm-1": 130, "symmetry": "B1u", "relative_intensity": null, "raman_active": false, "kinetic_energy": "F 84%"}, {"frequency_cm-1": 134, "symmetry": "Eu (⊥ c)", "relative_intensity": 100, "raman_active": false, "kinetic_energy": "F 76%, Zn 22%"}, {"frequency_cm-1": 135, "symmetry": "A1g", "relative_intensity": null, "raman_active": true, "kinetic_energy": "F 95%"}, {"frequency_cm-1": 135, "symmetry": "B2g", "relative_intensity": null, "raman_active": true, "kinetic_energy": "F 71%, Pb 29%"}, {"frequency_cm-1": 136, "symmetry": "B1u", "relative_intensity": null, "raman_active": false, "kinetic_energy": "Pb 56%, F 27%, Zn 17%"}, {"frequency_cm-1": 147, "symmetry": "Eu (⊥ c)", "relative_intensity": 3, "raman_active": false, "kinetic_energy": "F 58%, Zn 40%"}, {"frequency_cm-1": 155, "symmetry": "Eg", "relative_intensity": null, "raman_active": true, "kinetic_energy": "F 99%"}, {"frequency_cm-1": 158, "symmetry": "Eu (⊥ c)", "relative_intensity": 17, "raman_active": false, "kinetic_energy": "F 97%"}, {"frequency_cm-1": 170, "symmetry": "Eg", "relative_intensity": null, "raman_active": true, "kinetic_energy": "F 100%"}, {"frequency_cm-1": 171, "symmetry": "Eu (⊥ c)", "relative_intensity": 22, "raman_active": false, "kinetic_energy": "F 70%, Zn 29%"}, {"frequency_cm-1": 179, "symmetry": "A1u", "relative_intensity": null, "raman_active": false, "kinetic_energy": "F 97%"}, {"frequency_cm-1": 180, "symmetry": "B2u", "relative_intensity": null, "raman_active": false, "kinetic_energy": "F 94%"}, {"frequency_cm-1": 181, "symmetry": "A2u (∥ c)", "relative_intensity": 5, "raman_active": false, "kinetic_energy": "F 95%"}, {"frequency_cm-1": 187, "symmetry": "B1g", "relative_intensity": null, "raman_active": true, "kinetic_energy": "F 100%"}, {"frequency_cm-1": 190, "symmetry": "Eu (⊥ c)", "relative_intensity": 2, "raman_active": false, "kinetic_energy": "F 61%, Zn 38%"}, {"frequency_cm-1": 192, "symmetry": "A1u", "relative_intensity": null, "raman_active": false, "kinetic_energy": "F 96%"}, {"frequency_cm-1": 194, "symmetry": "B1u", "relative_intensity": null, "raman_active": false, "kinetic_energy": "F 61%, Zn 38%"}, {"frequency_cm-1": 202, "symmetry": "A2u (∥ c)", "relative_intensity": 14, "raman_active": false, "kinetic_energy": "Zn 66%, F 28%"}, {"frequency_cm-1": 210, "symmetry": "Eg", "relative_intensity": null, "raman_active": true, "kinetic_energy": "F 99%"}, {"frequency_cm-1": 211, "symmetry": "B2g", "relative_intensity": null, "raman_active": true, "kinetic_energy": "F 100%"}, {"frequency_cm-1": 211, "symmetry": "Eg", "relative_intensity": null, "raman_active": true, "kinetic_energy": "F 100%"}, {"frequency_cm-1": 212, "symmetry": "B1u", "relative_intensity": null, "raman_active": false, "kinetic_energy": "F 56%, Zn 42%"}, {"frequency_cm-1": 213, "symmetry": "Eu (⊥ c)", "relative_intensity": 2, "raman_active": false, "kinetic_energy": "F 90%"}, {"frequency_cm-1": 214, "symmetry": "A2g", "relative_intensity": null, "raman_active": false, "kinetic_energy": "F 99%"}, {"frequency_cm-1": 217, "symmetry": "A1g", "relative_intensity": null, "raman_active": true, "kinetic_energy": "F 99%"}, {"frequency_cm-1": 219, "symmetry": "B1g", "relative_intensity": null, "raman_active": true, "kinetic_energy": "F 99%"}, {"frequency_cm-1": 223, "symmetry": "A2u (∥ c)", "relative_intensity": 20, "raman_active": false, "kinetic_energy": "Zn 60%, F 40%"}, {"frequency_cm-1": 226, "symmetry": "A1g", "relative_intensity": null, "raman_active": true, "kinetic_energy": "F 100%"}, {"frequency_cm-1": 231, "symmetry": "B1u", "relative_intensity": null, "raman_active": false, "kinetic_energy": "F 86%"}, {"frequency_cm-1": 250, "symmetry": "B2g", "relative_intensity": null, "raman_active": true, "kinetic_energy": "F 100%"}, {"frequency_cm-1": 255, "symmetry": "A2u (∥ c)", "relative_intensity": 2, "raman_active": false, "kinetic_energy": "F 92%"}, {"frequency_cm-1": 258, "symmetry": "B2u", "relative_intensity": null, "raman_active": false, "kinetic_energy": "Zn 93%"}, {"frequency_cm-1": 259, "symmetry": "A1u", "relative_intensity": null, "raman_active": false, "kinetic_energy": "Zn 92%"}, {"frequency_cm-1": 264, "symmetry": "Eg", "relative_intensity": null, "raman_active": true, "kinetic_energy": "F 100%"}, {"frequency_cm-1": 266, "symmetry": "Eu (⊥ c)", "relative_intensity": 0, "raman_active": false, "kinetic_energy": "F 99%"}, {"frequency_cm-1": 277, "symmetry": "Eg", "relative_intensity": null, "raman_active": true, "kinetic_energy": "F 100%", "motion": "stretches Zn–F"}, {"frequency_cm-1": 279, "symmetry": "B1u", "relative_intensity": null, "raman_active": false, "kinetic_energy": "F 80%, Zn 20%"}, {"frequency_cm-1": 299, "symmetry": "Eg", "relative_intensity": null, "raman_active": true, "kinetic_energy": "F 100%", "motion": "stretches Zn–F"}, {"frequency_cm-1": 306, "symmetry": "Eu (⊥ c)", "relative_intensity": 0, "raman_active": false, "kinetic_energy": "F 95%"}, {"frequency_cm-1": 313, "symmetry": "A2u (∥ c)", "relative_intensity": 16, "raman_active": false, "kinetic_energy": "F 95%"}, {"frequency_cm-1": 342, "symmetry": "Eg", "relative_intensity": null, "raman_active": true, "kinetic_energy": "F 100%"}, {"frequency_cm-1": 369, "symmetry": "B2g", "relative_intensity": null, "raman_active": true, "kinetic_energy": "F 91%"}, {"frequency_cm-1": 372, "symmetry": "Eu (⊥ c)", "relative_intensity": 11, "raman_active": false, "kinetic_energy": "F 92%", "motion": "stretches Zn–F"}, {"frequency_cm-1": 385, "symmetry": "A1g", "relative_intensity": null, "raman_active": true, "kinetic_energy": "F 99%", "motion": "stretches Zn–F"}, {"frequency_cm-1": 389, "symmetry": "B2g", "relative_intensity": null, "raman_active": true, "kinetic_energy": "F 100%", "motion": "stretches Zn–F"}, {"frequency_cm-1": 401, "symmetry": "Eu (⊥ c)", "relative_intensity": 0, "raman_active": false, "kinetic_energy": "F 81%, Zn 19%", "motion": "stretches Zn–F"}, {"frequency_cm-1": 424, "symmetry": "A2u (∥ c)", "relative_intensity": 6, "raman_active": false, "kinetic_energy": "F 79%, Zn 20%", "motion": "stretches Zn–F"}, {"frequency_cm-1": 441, "symmetry": "B1u", "relative_intensity": null, "raman_active": false, "kinetic_energy": "F 71%, Zn 28%", "motion": "stretches Zn–F"}, {"frequency_cm-1": 466, "symmetry": "Eu (⊥ c)", "relative_intensity": 15, "raman_active": false, "kinetic_energy": "F 88%", "motion": "stretches Zn–F"}, {"frequency_cm-1": 510, "symmetry": "Eg", "relative_intensity": null, "raman_active": true, "kinetic_energy": "F 100%", "motion": "stretches Zn–F"}]}}, "structure": {"origin_choice": 2, "cell": {"a": 5.645, "c": 15.942}, "sites": [["Pb", "8i", 0.0101, 0.0101, 0.1556], ["Zn", "4c", 0, 0, 0.5], ["F", "4a", 0.75, 0.25, 0], ["F", "4b", 0.75, 0.25, 0.75], ["F", "4e", 0.25, 0.25, 0.2579], ["F", "4e", 0.25, 0.25, 0.4662], ["F", "8i", 0.0542, 0.0542, 0.6219]], "relaxed_in": "r²SCAN", "starting_structure": "a calculated one from the Materials Project"}, "ground_state": {"method": "r²SCAN", "program": "dft", "energy_above_hull_meV_per_atom": 0, "magnetic_order": "none"}, "notes_on_the_results": {"notes": ["No line or strength counts as a value, since the structure is unstable.", "The Born charges, as means over directions and each element's atoms, are 3.22 for Pb, 2.42 for Zn and −1.48 for F. A line's dipole needn't follow from the mean Born charges, since their principal values run from −1.78 to −1.02 for F.", "An imaginary frequency means that in r²SCAN the crystal would distort along that vibration. Moving the atoms along the vibration at 62i cm⁻¹ would lower the space group to P2_1/c or C2/m, or further, depending on how its components are combined.", "The polar mode at 39 cm⁻¹ is so soft that a small error in the forces would move it far.", "The remaining notes are on the crystal's structure and ground state.", "The ground state's band edges weren't searched for again with spin–orbit coupling, so its gap with that may be too wide."]}, "run_times": {"this_property": ["r²SCAN DFPT Γ-point phonons, permittivity and Born charges with their ground state (36 atoms, 16 k-points, further k-points of its own for the field's response): 1.9 min on 16 vCPUs (Intel Xeon)."]}}